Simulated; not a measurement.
{"formula": "Sr3MoO6", "space_group": "R-3", "property": "surface energy and band edges", "of": {"face": "(0 1 -1 2)", "termination": "Sr, with 2 O at 0.14 Å and Sr at 0.23 Å beneath it as cut"}, "method": {"name": "r²SCAN on a slab, with HSE06 for the band edges that are marked so", "program": "dft", "known_error": "In our tests on ten faces, ionisation energies were on average 0.4 eV off in HSE06 and 0.8 in r²SCAN, and up to 1.1 and 1.7 too low (MgO), and seven faces' affinities 0.3 and 0.4 eV off on average, and up to 0.9 and 1.2; the surface energy is untested."}, "notes": ["The cut breaks 14.9 Sr–O (2.46 to 2.49 Å) bonds per nm², for the two new faces together.", "The slab is bare and stoichiometric. A learned potential (PET-OMat) chose its cut and starting positions, from which r²SCAN relaxed it, with its middle held. A reconstruction may have been missed.", "The remaining notes are on the crystal's structure and ground state.", "The gap in r²SCAN is typically 20 to 30% too narrow, by our tests."], "values": {"surface_energy_J_per_m2": 0.9, "ionisation_energy_eV": 4.4, "electron_affinity_eV": 1.49, "ionisation_energy_hse06_eV": 5.1, "electron_affinity_hse06_eV": 1.18, "gap_at_face_eV": 2.91, "tensile_surface_stress_averaged_over_directions_N_per_m": -0.4, "outer_atoms_move_out_from_slab_middle_A": {"Sr": -0.59}}, "structure": {"cell": {"a": 9.817, "c": 11.451}, "sites": [["Sr", "18f", 0.0411, 0.2698, 0.2052], ["Mo", "3a", 0, 0, 0], ["Mo", "3b", 0, 0, 0.5], ["O", "18f", 0.0259, 0.1709, 0.9014], ["O", "18f", 0.0255, 0.1763, 0.4069]], "relaxed_in": "r²SCAN", "starting_structure": "a calculated one from the Alexandria database", "slab": {"atoms": 100, "thickness_A": 23.7, "surface_cell": {"a": 6.83, "b": 9.82, "gamma": 90.0}}}, "ground_state": {"method": "r²SCAN", "program": "dft", "energy_above_hull_meV_per_atom": 27, "magnetic_order": "none"}, "notes_on_the_results": {"notes": ["The remaining notes are on the crystal's structure and ground state.", "The crystal lies 27 meV per atom above another structure of this formula, one built by analogy with a form of Sr₃WO₆, in space group P1."]}, "run_times": {"this_property": ["The learned potential PET-OMat, first guess at the structure, which DFT may not use (20 atoms): 10 s on 4 vCPUs (AMD EPYC).", "The learned potential PET-OMat, screening and relaxations of candidate slabs, 4 runs (at most 128 atoms): from 2.2 min (1 face) to 10 min (14 faces) on 16 vCPUs (AMD EPYC), summing to 19 min.", "r²SCAN relaxation in a fixed cell, 6 runs (cell with vacuum): from 46 s (60 atoms, 6 k-points, 7 steps) to 2.4 min (160 atoms, 3 k-points, 8 steps) on 16 vCPUs, summing to 7.9 min.", "r²SCAN single point, 17 runs: from 14 s (40 atoms, 24 k-points) to 17 min (120 atoms, 32 k-points, cell with vacuum) on 16 vCPUs, summing to 40 min.", "r²SCAN single point, 4 runs (20 atoms): from 12 s (36 k-points) to 48 s (54 k-points) on 4 vCPUs (Intel Xeon), summing to 86 s.", "r²SCAN single point with band energies, 3 runs (cell with vacuum): from 3.1 min (100 atoms, 9 k-points, bands at 17 k-points) to 3.6 min (160 atoms, 3 k-points, bands at 11 k-points) on 16 vCPUs (Intel Xeon), summing to 10 min.", "r²SCAN single point with band energies, 2 runs (20 atoms, bands at 1 k-point): 8 s (3×3×3 k-mesh) and 25 s (32 k-points) on 4 vCPUs (Intel Xeon).", "HSE06 single point with band energies (20 atoms, 32 k-points, bands at 1 k-point): 23 s on 16 vCPUs (AMD EPYC).", "HSE06 single point, 3 runs (cell with vacuum): from 1.8 min (60 atoms, 4 k-points) to 5.0 min (100 atoms, 2 k-points) on 16 vCPUs (Intel Xeon), summing to 8.6 min.", "Together these used 23 vCPU-hours.", "These runs were for 5 cuts of its faces together."]}}